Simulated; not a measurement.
{"material": "amorphous Tm₀.₇Al₀.₃O₀.₉₁N₀.₃₉ on GaN", "family": "amorphous insulators on GaN and silicon carbide", "design": {"channel": "GaN", "host": "Tm", "guest": "Al", "share": 0.3, "nitrogen": 0.3}, "what": "one periodic stack of amorphous Tm₀.₇Al₀.₃O₀.₉₁N₀.₃₉ and GaN(0001), with two interfaces", "formula": "Al15Ga120Tm35H18N142O51", "method": "Quenched from the melt with the learned potential PET-MAD, and partly relaxed in r²SCAN (our DFT code) with the channel's inner planes held. The barriers use this stack's line-up, HSE06 edges for the channel, and dielectric-dependent PBE0 edges for the vibrating glass. The channel is two mirrored halves, whose backs are capped with hydrogen and face each other across a gap.", "check_against_measurements": {"summary": "Barriers for holes were compared with 18 photoemission values from three groups, mostly of simple oxides on GaN. A change of insulator within one group's values was 0.63 eV off, against 1.03 eV for predicting no change, but among the metal oxides alone it was hardly better than predicting no change. Barriers for electrons failed the same check (1.6 eV off, no better than no change), and oxynitrides, the interface's own dipole and the other properties are unchecked.", "properties": {"barrier for holes": {"bar": "missed, with an error in a change of 0.63 eV, where 0.5 was allowed and predicting no change gives 1.03", "least_change_taken_as_resolved": "0.65 eV"}}, "failed": {"barrier for electrons": "an error in a change of 1.63 eV, against a bar of 0.50 and 1.60 for predicting no change"}}, "known_limit": "Against 12 measured cases on GaN and SiC, ten of this method's conduction edges were within about 0.8 eV, as often high as low. MgO's was about 3 eV too low, and that of an oxide of Al and Ti 1.5 eV too high. So a change in the barrier for electrons between insulators was no better than predicting none. Where our DFT code holds a lanthanide's 4f shell in the core, it uses pslibrary's PAW files with an added f projector. That projector was set by agreement with VASP, so a repeat in VASP isn't wholly independent.", "caveats": ["The learned potential treated Tm as Lu. DFT has Tm with its 4f shell in the core, so the edges leave out any 4f levels.", "By our own rule, a cell is partly crystallised if its cations' strongest Bragg peak is over half a perfect crystal's. Glassy ones have 0.15 to 0.4 of it, and some lie between.", "The hybrid's gaps of these glasses can miss those of real films by about 2 eV either way. Silica's is 9.9 eV against a measured 8.9 (Afanas'ev and Stesmans, 2000), and MgO's barriers on GaN are 2.3 eV for holes and 0.1 for electrons, against a measured 1.2 and 2.8 (Supardan and colleagues, 2019)."], "quench_ps": 13.8, "partly_crystallised": false, "strongest_bragg_peak_of_the_cations": 0.303, "barriers_ev": {"electrons": 1.5, "holes": -0.453}, "r2scan_gap_at_one_k_point_ev": 1.495, "largest_force_left_ev_angstrom": 0.029, "structure_from_learned_potential": {"lattice_angstrom": [[9.567, 5.524, 0.0], [-9.567, 5.524, 0.0], [0.0, 0.0, 46.798]], "sites_fractional": [["Ga", 0.9983, 0.5025, 0.5991], ["Ga", 0.1676, 0.8332, 0.5994], ["Ga", 0.999, 0.0065, 0.5996], ["Ga", 0.1579, 0.3298, 0.6024], ["Ga", 0.3362, 0.6749, 0.5993], ["Ga", 0.333, 0.1735, 0.6008], ["Ga", 0.4947, 0.5042, 0.5984], ["Ga", 0.6686, 0.8399, 0.5977], ["Ga", 0.4946, 0.0053, 0.6006], ["Ga", 0.6641, 0.3346, 0.5951], ["Ga", 0.837, 0.6741, 0.5986], ["Ga", 0.8283, 0.1714, 0.5998], ["N", 0.1676, 0.6689, 0.5859], ["N", 0.3293, 0.0038, 0.5861], ["N", 0.167, 0.1721, 0.5858], ["N", 0.3262, 0.5012, 0.5873], ["N", 0.4999, 0.8389, 0.5858], ["N", 0.4977, 0.3391, 0.5854], ["N", 0.666, 0.67, 0.5863], ["N", 0.8328, 0.0064, 0.5852], ["N", 0.6623, 0.1667, 0.5846], ["N", 0.8326, 0.5055, 0.585], ["N", 0.0027, 0.8388, 0.5862], ["N", 0.9969, 0.3344, 0.5858], ["Ga", 0.1669, 0.6671, 0.5439], ["Ga", 0.333, 0.0008, 0.5444], ["Ga", 0.167, 0.1678, 0.5444], ["Ga", 0.3311, 0.4994, 0.5445], ["Ga", 0.4998, 0.8343, 0.5439], ["Ga", 0.4987, 0.3335, 0.5435], ["Ga", 0.6667, 0.6668, 0.5439], ["Ga", 0.8339, 0.0014, 0.5438], ["Ga", 0.6664, 0.1655, 0.5434], ["Ga", 0.8341, 0.5012, 0.5434], ["Ga", 0.0009, 0.8345, 0.5441], ["Ga", 0.0, 0.333, 0.5443], ["N", 0.0, 0.5, 0.5304], ["N", 0.1667, 0.8333, 0.5304], ["N", 0.0, 0.0, 0.5304], ["N", 0.1667, 0.3333, 0.5304], ["N", 0.3333, 0.6667, 0.5304], ["N", 0.3333, 0.1667, 0.5304], ["N", 0.5, 0.5, 0.5304], ["N", 0.6667, 0.8333, 0.5304], ["N", 0.5, 0.0, 0.5304], ["N", 0.6667, 0.3333, 0.5304], ["N", 0.8333, 0.6667, 0.5304], ["N", 0.8333, 0.1667, 0.5304], ["Ga", 0.0, 0.5, 0.4886], ["Ga", 0.1667, 0.8333, 0.4886], ["Ga", 0.0, 0.0, 0.4886], ["Ga", 0.1667, 0.3333, 0.4886], ["Ga", 0.3333, 0.6667, 0.4886], ["Ga", 0.3333, 0.1667, 0.4886], ["Ga", 0.5, 0.5, 0.4886], ["Ga", 0.6667, 0.8333, 0.4886], ["Ga", 0.5, 0.0, 0.4886], ["Ga", 0.6667, 0.3333, 0.4886], ["Ga", 0.8333, 0.6667, 0.4886], ["Ga", 0.8333, 0.1667, 0.4886], ["N", 0.1667, 0.6667, 0.4749], ["N", 0.3333, 1.0, 0.4749], ["N", 0.1667, 0.1667, 0.4749], ["N", 0.3333, 0.5, 0.4749], ["N", 0.5, 0.8333, 0.4749], ["N", 0.5, 0.3333, 0.4749], ["N", 0.6667, 0.6667, 0.4749], ["N", 0.8333, 1.0, 0.4749], ["N", 0.6667, 0.1667, 0.4749], ["N", 0.8333, 0.5, 0.4749], ["N", 0.0, 0.8333, 0.4749], ["N", 1.0, 0.3333, 0.4749], ["Ga", 0.1667, 0.6667, 0.4331], ["Ga", 0.3333, 1.0, 0.4331], ["Ga", 0.1667, 0.1667, 0.4331], ["Ga", 0.3333, 0.5, 0.4331], ["Ga", 0.5, 0.8333, 0.4331], ["Ga", 0.5, 0.3333, 0.4331], ["Ga", 0.6667, 0.6667, 0.4331], ["Ga", 0.8333, 1.0, 0.4331], ["Ga", 0.6667, 0.1667, 0.4331], ["Ga", 0.8333, 0.5, 0.4331], ["Ga", 0.0, 0.8333, 0.4331], ["Ga", 1.0, 0.3333, 0.4331], ["N", 0.0, 0.5, 0.4194], ["N", 0.1667, 0.8333, 0.4194], ["N", 0.0, 0.0, 0.4194], ["N", 0.1667, 0.3333, 0.4194], ["N", 0.3333, 0.6667, 0.4194], ["N", 0.3333, 0.1667, 0.4194], ["N", 0.5, 0.5, 0.4194], ["N", 0.6667, 0.8333, 0.4194], ["N", 0.5, 0.0, 0.4194], ["N", 0.6667, 0.3333, 0.4194], ["N", 0.8333, 0.6667, 0.4194], ["N", 0.8333, 0.1667, 0.4194], ["Ga", 0.0, 0.5, 0.3776], ["Ga", 0.1667, 0.8333, 0.3776], ["Ga", 0.0, 0.0, 0.3776], ["Ga", 0.1667, 0.3333, 0.3776], ["Ga", 0.3333, 0.6667, 0.3776], ["Ga", 0.3333, 0.1667, 0.3776], ["Ga", 0.5, 0.5, 0.3776], ["Ga", 0.6667, 0.8333, 0.3776], ["Ga", 0.5, 0.0, 0.3776], ["Ga", 0.6667, 0.3333, 0.3776], ["Ga", 0.8333, 0.6667, 0.3776], ["Ga", 0.8333, 0.1667, 0.3776], ["N", 0.1667, 0.6667, 0.3639], ["N", 0.3333, 1.0, 0.3639], ["N", 0.1667, 0.1667, 0.3639], ["N", 0.3333, 0.5, 0.3639], ["N", 0.5, 0.8333, 0.3639], ["N", 0.5, 0.3333, 0.3639], ["N", 0.6667, 0.6667, 0.3639], ["N", 0.8333, 1.0, 0.3639], ["N", 0.6667, 0.1667, 0.3639], ["N", 0.8333, 0.5, 0.3639], ["N", 0.0, 0.8333, 0.3639], ["N", 1.0, 0.3333, 0.3639], ["H", 0.3333, 1.0, 0.3421], ["H", 0.1667, 0.1667, 0.3421], ["H", 0.3333, 0.5, 0.3421], ["H", 0.5, 0.8333, 0.3421], ["H", 0.6667, 0.6667, 0.3421], ["H", 0.6667, 0.1667, 0.3421], ["H", 0.8333, 0.5, 0.3421], ["H", 0.0, 0.8333, 0.3421], ["H", 1.0, 0.3333, 0.3421], ["Ga", 0.0091, 0.5016, 0.9995], ["Ga", 0.1692, 0.8369, 0.0074], ["Ga", 0.0054, 0.9979, 0.9966], ["Ga", 0.165, 0.3301, 0.9951], ["Ga", 0.3376, 0.6688, 0.0077], ["Ga", 0.3446, 0.1759, 0.9986], ["Ga", 0.5013, 0.504, 0.9995], ["Ga", 0.6721, 0.8336, 0.0007], ["Ga", 0.5084, 0.0062, 0.9984], ["Ga", 0.6716, 0.3371, 0.0016], ["Ga", 0.8301, 0.6638, 0.0034], ["Ga", 0.8343, 0.1671, 0.0011], ["N", 0.1721, 0.6714, 0.0152], ["N", 0.339, 0.0045, 0.0124], ["N", 0.1715, 0.1677, 0.012], ["N", 0.3293, 0.4973, 0.013], ["N", 0.5039, 0.8372, 0.0137], ["N", 0.5048, 0.3393, 0.014], ["N", 0.6641, 0.6659, 0.0154], ["N", 0.8403, 0.0009, 0.0131], ["N", 0.6687, 0.1686, 0.0147], ["N", 0.8418, 0.5015, 0.0145], ["N", 0.001, 0.8333, 0.0144], ["N", 0.0054, 0.3341, 0.013], ["Ga", 0.1655, 0.6654, 0.0575], ["Ga", 0.3365, 0.0033, 0.0558], ["Ga", 0.1668, 0.167, 0.054], ["Ga", 0.3321, 0.4965, 0.0557], ["Ga", 0.5027, 0.8361, 0.0562], ["Ga", 0.5005, 0.3341, 0.0555], ["Ga", 0.6654, 0.6662, 0.0563], ["Ga", 0.8353, 0.0007, 0.055], ["Ga", 0.6675, 0.1674, 0.0558], ["Ga", 0.8343, 0.4995, 0.0559], ["Ga", 0.9985, 0.8345, 0.0565], ["Ga", 0.0015, 0.3332, 0.0549], ["N", 0.0, 0.5, 0.0692], ["N", 0.1667, 0.8333, 0.0692], ["N", 0.0, 0.0, 0.0692], ["N", 0.1667, 0.3333, 0.0692], ["N", 0.3333, 0.6667, 0.0692], ["N", 0.3333, 0.1667, 0.0692], ["N", 0.5, 0.5, 0.0692], ["N", 0.6667, 0.8333, 0.0692], ["N", 0.5, 0.0, 0.0692], ["N", 0.6667, 0.3333, 0.0692], ["N", 0.8333, 0.6667, 0.0692], ["N", 0.8333, 0.1667, 0.0692], ["Ga", 0.0, 0.5, 0.111], ["Ga", 0.1667, 0.8333, 0.111], ["Ga", 0.0, 0.0, 0.111], ["Ga", 0.1667, 0.3333, 0.111], ["Ga", 0.3333, 0.6667, 0.111], ["Ga", 0.3333, 0.1667, 0.111], ["Ga", 0.5, 0.5, 0.111], ["Ga", 0.6667, 0.8333, 0.111], ["Ga", 0.5, 0.0, 0.111], ["Ga", 0.6667, 0.3333, 0.111], ["Ga", 0.8333, 0.6667, 0.111], ["Ga", 0.8333, 0.1667, 0.111], ["N", 0.1667, 0.6667, 0.1247], ["N", 0.3333, 1.0, 0.1247], ["N", 0.1667, 0.1667, 0.1247], ["N", 0.3333, 0.5, 0.1247], ["N", 0.5, 0.8333, 0.1247], ["N", 0.5, 0.3333, 0.1247], ["N", 0.6667, 0.6667, 0.1247], ["N", 0.8333, 1.0, 0.1247], ["N", 0.6667, 0.1667, 0.1247], ["N", 0.8333, 0.5, 0.1247], ["N", 0.0, 0.8333, 0.1247], ["N", 1.0, 0.3333, 0.1247], ["Ga", 0.1667, 0.6667, 0.1665], ["Ga", 0.3333, 1.0, 0.1665], ["Ga", 0.1667, 0.1667, 0.1665], ["Ga", 0.3333, 0.5, 0.1665], ["Ga", 0.5, 0.8333, 0.1665], ["Ga", 0.5, 0.3333, 0.1665], ["Ga", 0.6667, 0.6667, 0.1665], ["Ga", 0.8333, 1.0, 0.1665], ["Ga", 0.6667, 0.1667, 0.1665], ["Ga", 0.8333, 0.5, 0.1665], ["Ga", 0.0, 0.8333, 0.1665], ["Ga", 1.0, 0.3333, 0.1665], ["N", 0.0, 0.5, 0.1802], ["N", 0.1667, 0.8333, 0.1802], ["N", 0.0, 0.0, 0.1802], ["N", 0.1667, 0.3333, 0.1802], ["N", 0.3333, 0.6667, 0.1802], ["N", 0.3333, 0.1667, 0.1802], ["N", 0.5, 0.5, 0.1802], ["N", 0.6667, 0.8333, 0.1802], ["N", 0.5, 0.0, 0.1802], ["N", 0.6667, 0.3333, 0.1802], ["N", 0.8333, 0.6667, 0.1802], ["N", 0.8333, 0.1667, 0.1802], ["Ga", 0.0, 0.5, 0.222], ["Ga", 0.1667, 0.8333, 0.222], ["Ga", 0.0, 0.0, 0.222], ["Ga", 0.1667, 0.3333, 0.222], ["Ga", 0.3333, 0.6667, 0.222], ["Ga", 0.3333, 0.1667, 0.222], ["Ga", 0.5, 0.5, 0.222], ["Ga", 0.6667, 0.8333, 0.222], ["Ga", 0.5, 0.0, 0.222], ["Ga", 0.6667, 0.3333, 0.222], ["Ga", 0.8333, 0.6667, 0.222], ["Ga", 0.8333, 0.1667, 0.222], ["N", 0.1667, 0.6667, 0.2357], ["N", 0.3333, 1.0, 0.2357], ["N", 0.1667, 0.1667, 0.2357], ["N", 0.3333, 0.5, 0.2357], ["N", 0.5, 0.8333, 0.2357], ["N", 0.5, 0.3333, 0.2357], ["N", 0.6667, 0.6667, 0.2357], ["N", 0.8333, 1.0, 0.2357], ["N", 0.6667, 0.1667, 0.2357], ["N", 0.8333, 0.5, 0.2357], ["N", 0.0, 0.8333, 0.2357], ["N", 1.0, 0.3333, 0.2357], ["H", 0.3333, 1.0, 0.2575], ["H", 0.1667, 0.1667, 0.2575], ["H", 0.3333, 0.5, 0.2575], ["H", 0.5, 0.8333, 0.2575], ["H", 0.6667, 0.6667, 0.2575], ["H", 0.6667, 0.1667, 0.2575], ["H", 0.8333, 0.5, 0.2575], ["H", 0.0, 0.8333, 0.2575], ["H", 1.0, 0.3333, 0.2575], ["Tm", 0.848, 0.8642, 0.6691], ["N", 0.9875, 0.4996, 0.6391], ["O", 0.2703, 0.1097, 0.8453], ["O", 0.4774, 0.4055, 0.789], ["Tm", 0.3533, 0.8563, 0.6727], ["O", 0.1176, 0.3006, 0.8114], ["O", 0.7467, 0.9626, 0.7437], ["O", 0.6788, 0.3535, 0.9626], ["O", 0.3738, 0.4078, 0.9092], ["O", 0.5307, 0.0153, 0.96], ["Tm", 0.8906, 0.5521, 0.9425], ["Al", 0.9702, 0.1578, 0.6544], ["N", 0.2455, 0.5919, 0.8069], ["N", 0.3828, 0.66, 0.9201], ["Tm", 0.7398, 0.7555, 0.826], ["N", 0.1472, 0.4995, 0.8666], ["Al", 0.6511, 0.0011, 0.652], ["O", 0.4924, 0.5167, 0.6394], ["Tm", 0.986, 0.6566, 0.6691], ["N", 0.915, 0.969, 0.8094], ["O", 0.6694, 0.3313, 0.6354], ["O", 0.1578, 0.8275, 0.8097], ["O", 0.6656, 0.3873, 0.745], ["Al", 0.7965, 0.3667, 0.7213], ["O", 0.4648, 0.8964, 0.7832], ["Al", 0.3322, 0.4864, 0.9384], ["O", 0.1544, 0.6489, 0.692], ["O", 0.014, 0.8515, 0.6873], ["N", 0.415, 0.1238, 0.7574], ["O", 0.1589, 0.0902, 0.91], ["Tm", 0.6586, 0.0743, 0.7658], ["O", 0.8412, 0.6843, 0.6394], ["Al", 0.5274, 0.291, 0.7716], ["O", 0.673, 0.8572, 0.6381], ["Tm", 0.8099, 0.583, 0.8783], ["Tm", 0.8261, 0.5205, 0.7772], ["O", 0.1023, 0.9582, 0.7548], ["O", 0.2447, 0.7506, 0.7458], ["N", 0.759, 0.6762, 0.7741], ["Tm", 0.3721, 0.6802, 0.7685], ["N", 0.9941, 0.0155, 0.6396], ["N", 0.58, 0.91, 0.6876], ["N", 0.9462, 0.4886, 0.7436], ["Tm", 0.9529, 0.1542, 0.933], ["O", 0.9217, 0.7547, 0.8472], ["O", 0.3471, 0.6897, 0.641], ["Tm", 0.2716, 0.9129, 0.7726], ["O", 0.8267, 0.1728, 0.9619], ["O", 0.7305, 0.1811, 0.7227], ["N", 0.8001, 0.4346, 0.6851], ["Tm", 0.3243, 0.341, 0.6665], ["O", 0.4718, 0.2621, 0.8805], ["Al", 0.9656, 0.3565, 0.8739], ["O", 0.4761, 0.5056, 0.9607], ["N", 0.9704, 0.733, 0.9127], ["Tm", 0.7666, 0.2655, 0.8276], ["O", 0.5445, 0.7032, 0.8005], ["Tm", 0.0801, 0.941, 0.8291], ["Tm", 0.1707, 0.517, 0.6589], ["Al", 0.7373, 0.0298, 0.7096], ["O", 0.7825, 0.9619, 0.9131], ["O", 0.7365, 0.4157, 0.9123], ["Tm", 0.722, 0.0224, 0.8728], ["O", 0.8104, 0.6564, 0.965], ["Tm", 0.554, 0.8749, 0.9338], ["Tm", 0.1052, 0.6369, 0.833], ["Tm", 0.2588, 0.1011, 0.7271], ["O", 0.1707, 0.8203, 0.6409], ["O", 0.2696, 0.9059, 0.9094], ["N", 0.8146, 0.1741, 0.6427], ["N", 0.1364, 0.3181, 0.6444], ["Al", 0.1198, 0.5976, 0.7289], ["O", 0.3368, 0.5288, 0.6888], ["Al", 0.5643, 0.5855, 0.778], ["Tm", 0.5031, 0.1827, 0.6658], ["Tm", 0.6217, 0.5295, 0.7212], ["O", 0.3546, 0.4245, 0.8488], ["O", 0.6142, 0.8035, 0.8569], ["O", 0.887, 0.0655, 0.6882], ["Tm", 0.4685, 0.8355, 0.8278], ["Tm", 0.5175, 0.696, 0.6678], ["Al", 0.2209, 0.4525, 0.8334], ["O", 0.2505, 0.2794, 0.713], ["Al", 0.1996, 0.1613, 0.947], ["O", 0.3096, 0.8024, 0.8592], ["O", 0.3641, 0.1973, 0.9586], ["Al", 0.3103, 0.4537, 0.7239], ["N", 0.5824, 0.0576, 0.842], ["O", 0.6809, 0.6665, 0.6864], ["O", 0.0511, 0.5418, 0.962], ["Tm", 0.0411, 0.3993, 0.7796], ["N", 0.345, 0.1879, 0.6413], ["Tm", 0.2714, 0.2437, 0.8783], ["O", 0.5827, 0.0425, 0.9028], ["O", 0.3248, 0.0233, 0.6905], ["Al", 0.9449, 0.1493, 0.8163], ["Al", 0.118, 0.9094, 0.9182], ["O", 0.1923, 0.4901, 0.7418], ["O", 0.897, 0.2778, 0.908], ["Tm", 0.8902, 0.9042, 0.7644], ["Tm", 0.4216, 0.0385, 0.8739], ["O", 0.6387, 0.5505, 0.8487], ["Tm", 0.1647, 0.9933, 0.6567], ["N", 0.9026, 0.1932, 0.8522], ["N", 0.8431, 0.1978, 0.7905], ["N", 0.4967, 0.0092, 0.6409], ["Tm", 0.6978, 0.213, 0.9328], ["N", 0.1742, 0.3179, 0.9536], ["O", 0.644, 0.3259, 0.8014], ["N", 0.0301, 0.9957, 0.956], ["O", 0.6597, 0.6186, 0.9077], ["N", 0.4727, 0.5643, 0.7437], ["Tm", 0.2261, 0.6894, 0.8981], ["Tm", 0.4969, 0.3509, 0.8334], ["Tm", 0.6658, 0.5032, 0.6564], ["Tm", 0.4948, 0.5989, 0.8814], ["O", 0.6683, 0.8233, 0.9622], ["O", 0.9475, 0.4867, 0.8061], ["Tm", 0.5487, 0.4022, 0.9309], ["Al", 0.8279, 0.3491, 0.6522], ["O", 0.8711, 0.4403, 0.8605], ["Tm", 0.813, 0.7991, 0.9343], ["O", 0.5152, 0.3705, 0.689]]}, "structure_after_r2scan": {"lattice_angstrom": [[9.567, 5.524, 0.0], [-9.567, 5.524, 0.0], [0.0, 0.0, 46.798]], "sites_fractional": [["Ga", 0.9972, 0.4998, 0.5992], ["Ga", 0.167, 0.8287, 0.5995], ["Ga", 0.999, 0.0045, 0.5995], ["Ga", 0.1567, 0.3266, 0.6021], ["Ga", 0.3366, 0.6729, 0.5995], ["Ga", 0.3343, 0.1721, 0.601], ["Ga", 0.4938, 0.5023, 0.5984], ["Ga", 0.6682, 0.8374, 0.598], ["Ga", 0.4941, 0.003, 0.601], ["Ga", 0.6639, 0.3322, 0.595], ["Ga", 0.837, 0.6721, 0.599], ["Ga", 0.8271, 0.1686, 0.5996], ["N", 0.1676, 0.6658, 0.5857], ["N", 0.3286, 0.0007, 0.5862], ["N", 0.1677, 0.17, 0.5857], ["N", 0.3256, 0.4993, 0.587], ["N", 0.5, 0.8369, 0.5858], ["N", 0.4981, 0.338, 0.5852], ["N", 0.666, 0.6681, 0.5862], ["N", 0.8323, 0.004, 0.5851], ["N", 0.6614, 0.1643, 0.5844], ["N", 0.832, 0.5039, 0.5848], ["N", 0.0028, 0.8363, 0.5861], ["N", 0.9957, 0.3318, 0.5855], ["Ga", 0.1669, 0.6666, 0.544], ["Ga", 0.333, 0.0004, 0.5446], ["Ga", 0.1672, 0.1677, 0.5445], ["Ga", 0.3309, 0.4992, 0.5447], ["Ga", 0.4998, 0.8342, 0.5442], ["Ga", 0.4986, 0.3334, 0.5437], ["Ga", 0.6668, 0.6668, 0.5441], ["Ga", 0.8338, 0.0013, 0.5439], ["Ga", 0.6662, 0.165, 0.5435], ["Ga", 0.834, 0.5012, 0.5436], ["Ga", 0.001, 0.8343, 0.5443], ["Ga", 0.9998, 0.3327, 0.5443], ["N", 0.0, 0.5, 0.5304], ["N", 0.1667, 0.8333, 0.5304], ["N", 0.0, 0.0, 0.5304], ["N", 0.1667, 0.3333, 0.5304], ["N", 0.3333, 0.6667, 0.5304], ["N", 0.3333, 0.1667, 0.5304], ["N", 0.5, 0.5, 0.5304], ["N", 0.6667, 0.8333, 0.5304], ["N", 0.5, 0.0, 0.5304], ["N", 0.6667, 0.3333, 0.5304], ["N", 0.8333, 0.6667, 0.5304], ["N", 0.8333, 0.1667, 0.5304], ["Ga", 0.0, 0.5, 0.4886], ["Ga", 0.1667, 0.8333, 0.4886], ["Ga", 0.0, 0.0, 0.4886], ["Ga", 0.1667, 0.3333, 0.4886], ["Ga", 0.3333, 0.6667, 0.4886], ["Ga", 0.3333, 0.1667, 0.4886], ["Ga", 0.5, 0.5, 0.4886], ["Ga", 0.6667, 0.8333, 0.4886], ["Ga", 0.5, 0.0, 0.4886], ["Ga", 0.6667, 0.3333, 0.4886], ["Ga", 0.8333, 0.6667, 0.4886], ["Ga", 0.8333, 0.1667, 0.4886], ["N", 0.1667, 0.6667, 0.4749], ["N", 0.3333, 1.0, 0.4749], ["N", 0.1667, 0.1667, 0.4749], ["N", 0.3333, 0.5, 0.4749], ["N", 0.5, 0.8333, 0.4749], ["N", 0.5, 0.3333, 0.4749], ["N", 0.6667, 0.6667, 0.4749], ["N", 0.8333, 1.0, 0.4749], ["N", 0.6667, 0.1667, 0.4749], ["N", 0.8333, 0.5, 0.4749], ["N", 0.0, 0.8333, 0.4749], ["N", 1.0, 0.3333, 0.4749], ["Ga", 0.1667, 0.6667, 0.4331], ["Ga", 0.3333, 1.0, 0.4331], ["Ga", 0.1667, 0.1667, 0.4331], ["Ga", 0.3333, 0.5, 0.4331], ["Ga", 0.5, 0.8333, 0.4331], ["Ga", 0.5, 0.3333, 0.4331], ["Ga", 0.6667, 0.6667, 0.4331], ["Ga", 0.8333, 1.0, 0.4331], ["Ga", 0.6667, 0.1667, 0.4331], ["Ga", 0.8333, 0.5, 0.4331], ["Ga", 0.0, 0.8333, 0.4331], ["Ga", 1.0, 0.3333, 0.4331], ["N", 0.0, 0.5, 0.4194], ["N", 0.1667, 0.8333, 0.4194], ["N", 0.0, 0.0, 0.4194], ["N", 0.1667, 0.3333, 0.4194], ["N", 0.3333, 0.6667, 0.4194], ["N", 0.3333, 0.1667, 0.4194], ["N", 0.5, 0.5, 0.4194], ["N", 0.6667, 0.8333, 0.4194], ["N", 0.5, 0.0, 0.4194], ["N", 0.6667, 0.3333, 0.4194], ["N", 0.8333, 0.6667, 0.4194], ["N", 0.8333, 0.1667, 0.4194], ["Ga", 0.0, 0.5, 0.3776], ["Ga", 0.1667, 0.8333, 0.3776], ["Ga", 0.0, 0.0, 0.3776], ["Ga", 0.1667, 0.3333, 0.3776], ["Ga", 0.3333, 0.6667, 0.3776], ["Ga", 0.3333, 0.1667, 0.3776], ["Ga", 0.5, 0.5, 0.3776], ["Ga", 0.6667, 0.8333, 0.3776], ["Ga", 0.5, 0.0, 0.3776], ["Ga", 0.6667, 0.3333, 0.3776], ["Ga", 0.8333, 0.6667, 0.3776], ["Ga", 0.8333, 0.1667, 0.3776], ["N", 0.1667, 0.6667, 0.3639], ["N", 0.3333, 1.0, 0.3639], ["N", 0.1667, 0.1667, 0.3639], ["N", 0.3333, 0.5, 0.3639], ["N", 0.5, 0.8333, 0.3639], ["N", 0.5, 0.3333, 0.3639], ["N", 0.6667, 0.6667, 0.3639], ["N", 0.8333, 1.0, 0.3639], ["N", 0.6667, 0.1667, 0.3639], ["N", 0.8333, 0.5, 0.3639], ["N", 0.0, 0.8333, 0.3639], ["N", 1.0, 0.3333, 0.3639], ["H", 0.3333, 1.0, 0.3421], ["H", 0.1667, 0.1667, 0.3421], ["H", 0.3333, 0.5, 0.3421], ["H", 0.5, 0.8333, 0.3421], ["H", 0.6667, 0.6667, 0.3421], ["H", 0.6667, 0.1667, 0.3421], ["H", 0.8333, 0.5, 0.3421], ["H", 0.0, 0.8333, 0.3421], ["H", 1.0, 0.3333, 0.3421], ["Ga", 0.0078, 0.4989, 0.9994], ["Ga", 0.1674, 0.8339, 0.0066], ["Ga", 0.0031, 0.9905, 0.9966], ["Ga", 0.1615, 0.3237, 0.9951], ["Ga", 0.3361, 0.6655, 0.0068], ["Ga", 0.342, 0.1718, 0.9983], ["Ga", 0.4998, 0.5002, 0.9984], ["Ga", 0.6699, 0.8296, 0.0009], ["Ga", 0.5059, 0.0026, 0.9988], ["Ga", 0.6687, 0.3327, 0.0011], ["Ga", 0.8274, 0.6593, 0.0033], ["Ga", 0.8325, 0.1631, 0.0005], ["N", 0.171, 0.6688, 0.0151], ["N", 0.3369, 0.0014, 0.0128], ["N", 0.169, 0.1625, 0.0123], ["N", 0.328, 0.4941, 0.0128], ["N", 0.5023, 0.834, 0.014], ["N", 0.5026, 0.3359, 0.0138], ["N", 0.6615, 0.6614, 0.0155], ["N", 0.8388, 0.9973, 0.0131], ["N", 0.6677, 0.1655, 0.0146], ["N", 0.8394, 0.4969, 0.0145], ["N", 0.9984, 0.8274, 0.0148], ["N", 0.003, 0.3307, 0.013], ["Ga", 0.1656, 0.6655, 0.0571], ["Ga", 0.3359, 0.0029, 0.0555], ["Ga", 0.1667, 0.1663, 0.0539], ["Ga", 0.3321, 0.4961, 0.0552], ["Ga", 0.5021, 0.8353, 0.056], ["Ga", 0.5003, 0.334, 0.0551], ["Ga", 0.6648, 0.6655, 0.0561], ["Ga", 0.8351, 0.0002, 0.0547], ["Ga", 0.6675, 0.1671, 0.0556], ["Ga", 0.834, 0.4988, 0.0556], ["Ga", 0.9983, 0.8337, 0.0563], ["Ga", 0.0011, 0.3326, 0.0546], ["N", 0.0, 0.5, 0.0692], ["N", 0.1667, 0.8333, 0.0692], ["N", 0.0, 0.0, 0.0692], ["N", 0.1667, 0.3333, 0.0692], ["N", 0.3333, 0.6667, 0.0692], ["N", 0.3333, 0.1667, 0.0692], ["N", 0.5, 0.5, 0.0692], ["N", 0.6667, 0.8333, 0.0692], ["N", 0.5, 0.0, 0.0692], ["N", 0.6667, 0.3333, 0.0692], ["N", 0.8333, 0.6667, 0.0692], ["N", 0.8333, 0.1667, 0.0692], ["Ga", 0.0, 0.5, 0.111], ["Ga", 0.1667, 0.8333, 0.111], ["Ga", 0.0, 0.0, 0.111], ["Ga", 0.1667, 0.3333, 0.111], ["Ga", 0.3333, 0.6667, 0.111], ["Ga", 0.3333, 0.1667, 0.111], ["Ga", 0.5, 0.5, 0.111], ["Ga", 0.6667, 0.8333, 0.111], ["Ga", 0.5, 0.0, 0.111], ["Ga", 0.6667, 0.3333, 0.111], ["Ga", 0.8333, 0.6667, 0.111], ["Ga", 0.8333, 0.1667, 0.111], ["N", 0.1667, 0.6667, 0.1247], ["N", 0.3333, 1.0, 0.1247], ["N", 0.1667, 0.1667, 0.1247], ["N", 0.3333, 0.5, 0.1247], ["N", 0.5, 0.8333, 0.1247], ["N", 0.5, 0.3333, 0.1247], ["N", 0.6667, 0.6667, 0.1247], ["N", 0.8333, 1.0, 0.1247], ["N", 0.6667, 0.1667, 0.1247], ["N", 0.8333, 0.5, 0.1247], ["N", 0.0, 0.8333, 0.1247], ["N", 1.0, 0.3333, 0.1247], ["Ga", 0.1667, 0.6667, 0.1665], ["Ga", 0.3333, 1.0, 0.1665], ["Ga", 0.1667, 0.1667, 0.1665], ["Ga", 0.3333, 0.5, 0.1665], ["Ga", 0.5, 0.8333, 0.1665], ["Ga", 0.5, 0.3333, 0.1665], ["Ga", 0.6667, 0.6667, 0.1665], ["Ga", 0.8333, 1.0, 0.1665], ["Ga", 0.6667, 0.1667, 0.1665], ["Ga", 0.8333, 0.5, 0.1665], ["Ga", 0.0, 0.8333, 0.1665], ["Ga", 1.0, 0.3333, 0.1665], ["N", 0.0, 0.5, 0.1802], ["N", 0.1667, 0.8333, 0.1802], ["N", 0.0, 0.0, 0.1802], ["N", 0.1667, 0.3333, 0.1802], ["N", 0.3333, 0.6667, 0.1802], ["N", 0.3333, 0.1667, 0.1802], ["N", 0.5, 0.5, 0.1802], ["N", 0.6667, 0.8333, 0.1802], ["N", 0.5, 0.0, 0.1802], ["N", 0.6667, 0.3333, 0.1802], ["N", 0.8333, 0.6667, 0.1802], ["N", 0.8333, 0.1667, 0.1802], ["Ga", 0.0, 0.5, 0.222], ["Ga", 0.1667, 0.8333, 0.222], ["Ga", 0.0, 0.0, 0.222], ["Ga", 0.1667, 0.3333, 0.222], ["Ga", 0.3333, 0.6667, 0.222], ["Ga", 0.3333, 0.1667, 0.222], ["Ga", 0.5, 0.5, 0.222], ["Ga", 0.6667, 0.8333, 0.222], ["Ga", 0.5, 0.0, 0.222], ["Ga", 0.6667, 0.3333, 0.222], ["Ga", 0.8333, 0.6667, 0.222], ["Ga", 0.8333, 0.1667, 0.222], ["N", 0.1667, 0.6667, 0.2357], ["N", 0.3333, 1.0, 0.2357], ["N", 0.1667, 0.1667, 0.2357], ["N", 0.3333, 0.5, 0.2357], ["N", 0.5, 0.8333, 0.2357], ["N", 0.5, 0.3333, 0.2357], ["N", 0.6667, 0.6667, 0.2357], ["N", 0.8333, 1.0, 0.2357], ["N", 0.6667, 0.1667, 0.2357], ["N", 0.8333, 0.5, 0.2357], ["N", 0.0, 0.8333, 0.2357], ["N", 1.0, 0.3333, 0.2357], ["H", 0.3333, 1.0, 0.2575], ["H", 0.1667, 0.1667, 0.2575], ["H", 0.3333, 0.5, 0.2575], ["H", 0.5, 0.8333, 0.2575], ["H", 0.6667, 0.6667, 0.2575], ["H", 0.6667, 0.1667, 0.2575], ["H", 0.8333, 0.5, 0.2575], ["H", 0.0, 0.8333, 0.2575], ["H", 1.0, 0.3333, 0.2575], ["Tm", 0.8477, 0.8615, 0.6695], ["N", 0.9824, 0.4959, 0.6388], ["O", 0.274, 0.1012, 0.8456], ["O", 0.469, 0.3877, 0.7883], ["Tm", 0.3516, 0.8497, 0.6736], ["O", 0.1081, 0.2802, 0.8118], ["O", 0.7415, 0.9496, 0.7429], ["O", 0.672, 0.3413, 0.9623], ["O", 0.3558, 0.3943, 0.909], ["O", 0.5232, 0.0059, 0.9607], ["Tm", 0.8774, 0.5358, 0.9426], ["Al", 0.9677, 0.1535, 0.6538], ["N", 0.2307, 0.5716, 0.8073], ["N", 0.3701, 0.647, 0.9211], ["Tm", 0.7258, 0.7339, 0.8263], ["N", 0.1426, 0.4819, 0.8674], ["Al", 0.6489, 0.9943, 0.6519], ["O", 0.4887, 0.5131, 0.639], ["Tm", 0.9811, 0.6496, 0.6703], ["N", 0.905, 0.9476, 0.8108], ["O", 0.6677, 0.3249, 0.6348], ["O", 0.1498, 0.8114, 0.8109], ["O", 0.6562, 0.3711, 0.7439], ["Al", 0.789, 0.3546, 0.721], ["O", 0.4553, 0.882, 0.7836], ["Al", 0.3217, 0.4733, 0.9388], ["O", 0.1489, 0.6397, 0.6923], ["O", 0.0172, 0.8513, 0.6873], ["N", 0.3986, 0.1076, 0.7561], ["O", 0.1363, 0.0775, 0.9104], ["Tm", 0.6504, 0.058, 0.7659], ["O", 0.8411, 0.6822, 0.6395], ["Al", 0.517, 0.2734, 0.7698], ["O", 0.6711, 0.851, 0.6381], ["Tm", 0.7954, 0.561, 0.8778], ["Tm", 0.8138, 0.501, 0.7773], ["O", 0.0892, 0.9379, 0.7551], ["O", 0.2373, 0.7369, 0.7458], ["N", 0.7459, 0.6576, 0.7726], ["Tm", 0.362, 0.6631, 0.7693], ["N", 0.9924, 0.0115, 0.6392], ["N", 0.5788, 0.904, 0.6873], ["N", 0.9384, 0.4773, 0.7431], ["Tm", 0.9454, 0.1357, 0.9317], ["O", 0.9102, 0.7281, 0.8462], ["O", 0.3467, 0.684, 0.6407], ["Tm", 0.2622, 0.8972, 0.7733], ["O", 0.8221, 0.1593, 0.9617], ["O", 0.7248, 0.1703, 0.7228], ["N", 0.7944, 0.422, 0.6847], ["Tm", 0.3218, 0.3344, 0.6666], ["O", 0.452, 0.2382, 0.8875], ["Al", 0.9604, 0.3389, 0.874], ["O", 0.4673, 0.4901, 0.9601], ["N", 0.9519, 0.7185, 0.9127], ["Tm", 0.7582, 0.2493, 0.8276], ["O", 0.5338, 0.6847, 0.8004], ["Tm", 0.072, 0.9227, 0.8314], ["Tm", 0.1681, 0.5123, 0.6586], ["Al", 0.7344, 0.0224, 0.7095], ["O", 0.7686, 0.9427, 0.9137], ["O", 0.7265, 0.3974, 0.9116], ["Tm", 0.7093, 0.0048, 0.8731], ["O", 0.8, 0.6433, 0.9655], ["Tm", 0.5418, 0.8609, 0.9346], ["Tm", 0.0871, 0.6151, 0.834], ["Tm", 0.2401, 0.0807, 0.7263], ["O", 0.1675, 0.8104, 0.6405], ["O", 0.2485, 0.8906, 0.9111], ["N", 0.8116, 0.1681, 0.6419], ["N", 0.1337, 0.3127, 0.6434], ["Al", 0.1133, 0.5843, 0.7291], ["O", 0.3307, 0.521, 0.6888], ["Al", 0.5524, 0.5672, 0.7778], ["Tm", 0.507, 0.1796, 0.6675], ["Tm", 0.6268, 0.5295, 0.7222], ["O", 0.3456, 0.4069, 0.8483], ["O", 0.5996, 0.7845, 0.8566], ["O", 0.8844, 0.0636, 0.6877], ["Tm", 0.4535, 0.8213, 0.8286], ["Tm", 0.5153, 0.6885, 0.6687], ["Al", 0.2098, 0.4337, 0.8336], ["O", 0.2416, 0.2662, 0.7119], ["Al", 0.1918, 0.1493, 0.9473], ["O", 0.2963, 0.7873, 0.861], ["O", 0.3565, 0.1853, 0.9584], ["Al", 0.3036, 0.4406, 0.7237], ["N", 0.5682, 0.0424, 0.8434], ["O", 0.6819, 0.6619, 0.6862], ["O", 0.048, 0.5402, 0.962], ["Tm", 0.0337, 0.3815, 0.7799], ["N", 0.3497, 0.1854, 0.6412], ["Tm", 0.2579, 0.2277, 0.8789], ["O", 0.5701, 0.0246, 0.9037], ["O", 0.3221, 0.0159, 0.6897], ["Al", 0.9357, 0.1294, 0.8169], ["Al", 0.0975, 0.895, 0.9213], ["O", 0.1834, 0.4745, 0.7415], ["O", 0.8867, 0.2594, 0.9078], ["Tm", 0.88, 0.8887, 0.7651], ["Tm", 0.4071, 0.0216, 0.876], ["O", 0.6253, 0.5241, 0.8477], ["Tm", 0.166, 0.9874, 0.6555], ["N", 0.8931, 0.175, 0.8524], ["N", 0.8354, 0.1762, 0.7907], ["N", 0.4947, 0.003, 0.6411], ["Tm", 0.6906, 0.1979, 0.9326], ["N", 0.1649, 0.3038, 0.9543], ["O", 0.6313, 0.2985, 0.7995], ["N", 0.0297, 0.9778, 0.9568], ["O", 0.6412, 0.595, 0.9065], ["N", 0.4647, 0.5498, 0.7433], ["Tm", 0.2095, 0.6738, 0.8997], ["Tm", 0.4777, 0.3244, 0.8316], ["Tm", 0.6617, 0.497, 0.6557], ["Tm", 0.475, 0.5796, 0.8807], ["O", 0.657, 0.8087, 0.9628], ["O", 0.9341, 0.4632, 0.8061], ["Tm", 0.5308, 0.3759, 0.9284], ["Al", 0.8251, 0.3429, 0.6518], ["O", 0.8714, 0.4283, 0.8604], ["Tm", 0.7879, 0.771, 0.933], ["O", 0.5142, 0.3709, 0.6887]]}, "definitions": "The barrier for holes is the channel's valence edge less the insulator's, and that for electrons is the insulator's conduction edge less the channel's. By our own rule, the glass's valence edge passes over one filled level for every 20 anions, which in oxides usually puts it 0.2 to 0.7 eV under the highest, and with nitrogen can put it further. Its conduction edge passes over up to as many empty levels that are spread over fewer than ten atoms.", "run_times": ["r²SCAN and HSE06 on the channel's crystal in our DFT code (4 atoms): 11 s on 16 vCPUs (Intel Xeon).", "melt, quench and vibrations of the glass with PET-MAD, 6 runs (106 atoms): 1,789 to 2,173 s each on 4 vCPUs (AMD EPYC).", "r²SCAN relaxation of the glass in our DFT code, 6 runs (106 atoms): 152 to 330 s each on 16 vCPUs (AMD EPYC, Intel Xeon).", "levels of the glass in our DFT code, once with HSE06 and twice with dielectric-dependent PBE0, 6 runs (106 atoms): 190 to 588 s each on 16 vCPUs (AMD EPYC, Intel Xeon).", "melt and quench of the insulator on the channel with PET-MAD, 10 runs (291 atoms): 1,271 to 1,626 s each on 16 vCPUs (AMD EPYC).", "r²SCAN relaxation of the stack in our DFT code, 10 runs (381 atoms): 532 to 1,026 s each on 16 vCPUs (AMD EPYC, Intel Xeon)."]}